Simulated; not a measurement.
{"formula": "AgSbSe2", "space_group": "C2/c", "property": "orbital make-up of the electronic states", "method": {"name": "r²SCAN, with Löwdin's projections of the states", "program": "our DFT code", "known_error": "In our tests on 61 crystals, our DFT code and VASP agreed within 0.05 eV on a centre and 1 point on a share nine times in ten, but another choice of orbitals often changes a share by 10 to 60% of itself, and typically moves a centre by 0.1 eV, or by 0.3 for an early metal's d and 0.7 for a metal's p."}, "notes": ["Our DFT code projects the states on free atoms' orbitals, made orthogonal by Löwdin's method, and our own script averages over energy, so counts and shares are approximate.", "A shell's centre is the mean energy of the middle 80% of its filled states, over all its element's atoms, and its marks are the means around their 10% and 90% points. Its count includes its share of the bonds, so a formally empty shell has one too.", "Energies are from the valence-band top, and states are counted down to −12 eV, or −17 for Sb 5s, Sb 5p and Se 4p. A shell may have gaps between its marks, so its centre is a mean and needn't be a level. Weight in a distant band can pull a mark far out, and the centre too.", "The shares of the highest filled and the lowest empty state are means over any states that are degenerate with them. Those within 0.3 eV can differ, since a flatter band nearby can outweigh that state.", "The rest of the states lies in shells that aren't named, such as most elements' outer s, or in no orbital, as between the atoms. Most metals' empty p shells aren't projected on, so their neighbours' counts and shares take in part of that weight.", "These states are calculated without spin–orbit coupling, which would split Sb 5p and Se 4p.", "The remaining notes are on the crystal's structure and ground state.", "r²SCAN puts Cu's and Ag's filled d levels too high, so such a compound's gap is typically 0.6 to 1.1 eV too narrow, and can close."], "structure": {"cell": {"a": 8.189, "b": 8.322, "c": 7.067, "beta": 124.55}, "sites": [["Ag", "4e", 0, 0.1171, 0.25], ["Sb", "4e", 0, 0.6097, 0.25], ["Se", "8f", 0.236, 0.3978, 0.2499]], "relaxed_in": "r²SCAN", "starting_structure": "a calculated one from the Alexandria database"}, "values": {"filled_shells": {"Ag 4d": {"electrons_per_atom": 9.9, "centre_eV": -3.71, "lower_mark_eV": -4.6, "upper_mark_eV": -2.4}, "Sb 5s": {"electrons_per_atom": 1.8, "centre_eV": -9.11, "lower_mark_eV": -13.7, "upper_mark_eV": -2.6}, "Sb 5p": {"electrons_per_atom": 2.6, "centre_eV": null, "lower_mark_eV": null, "upper_mark_eV": -1.5}, "Se 4p": {"electrons_per_atom": 4.6, "centre_eV": -3.29, "lower_mark_eV": -6.1, "upper_mark_eV": -1.0}}, "shares_within_0.3_eV_of_the_valence_band_top_percent": {"Se 4p": 64, "Ag 4d": 16, "Sb 5p": 12, "Sb 5s": 5, "the rest": 3}, "shares_within_0.3_eV_of_the_conduction_band_bottom_percent": {"Sb 5p": 51, "Se 4p": 28, "Sb 5s": 6, "Ag 4d": 3, "the rest": 11}, "shares_of_the_highest_filled_state_percent": {"Sb 5p": 50, "Se 4p": 34, "Ag 4d": 5, "Sb 5s": 2, "the rest": 9}, "shares_of_the_lowest_empty_state_percent": {"Sb 5p": 53, "Se 4p": 27, "Sb 5s": 8, "Ag 4d": 2, "the rest": 10}}, "ground_state": {"method": "r²SCAN", "program": "our DFT code", "energy_above_hull_meV_per_atom": 30, "magnetic_order": "none"}, "notes_on_the_results": {"notes": ["Part of Sb 5p lies far down, among the s bands, which pull its lower mark down to −11.5 eV, and can pull its centre too, which comes out at −4.51 eV, so neither is given as a value.", "The remaining notes are on the crystal's structure and ground state.", "The crystal lies 30 meV per atom above another structure of this formula, one built by analogy in space group C2/c too but with its atoms arranged differently."]}, "run_times": {"this_property": ["Our DFT code, r²SCAN single point with density of states (8 atoms, 180 k-points, 1,210-point k-mesh for the density of states): 18 s on 16 vCPUs (AMD EPYC)."]}}